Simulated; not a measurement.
{"formula": "YRh3B", "space_group": "Pm-3m", "property": "surface energy and work function", "of": {"face": "(1 0 0)", "terminations": ["YRh, with Rh2B at 2.09 Å beneath it as cut", "Rh2B, with YRh at 2.09 Å beneath it as cut"]}, "method": {"name": "r²SCAN on a slab", "program": "dft", "known_error": "In our r²SCAN tests on four faces of Fe and Ni, work functions were 0.25 to 1.0 eV too low, and Fe's mean surface energy matched measurement; other magnets' are untested."}, "notes": ["The slab was started in the crystal's magnetic order, and no other was tried at the face.", "The surface stress is rough: in our test on one face of a metal, it went from 0.8 to 1.9 N/m with the mesh and the thickness.", "The cut breaks 22.9 Rh–Rh (2.95 Å), 22.9 Y–Rh (2.95 Å) and 5.7 Rh–B (2.09 Å) bonds per nm², for the two new faces together.", "The slab's two sides differ, so its energy and stress are their means, and any pair of numbers is in the order of the terminations.", "The slab is bare and stoichiometric. A learned potential (PET-OMat) chose its cut and starting positions, from which r²SCAN relaxed it, with its middle held. A reconstruction may have been missed, and no other thickness was tried."], "caution": "The crystal's structure or ground state is in some doubt; see the notes after the results.", "values": {"mean_surface_energy_J_per_m2": 2.2, "work_function_eV": [3.84, 5.28], "mean_tensile_surface_stress_averaged_over_directions_N_per_m": 1.7, "outer_atoms_move_out_from_slab_middle_A": [{"Y": -0.07, "Rh": -0.07}, {"Rh": -0.11, "B": 0.06}]}, "structure": {"cell": {"a": 4.175}, "sites": [["Y", "1a", 0, 0, 0], ["Rh", "3c", 0, 0.5, 0.5], ["B", "1b", 0.5, 0.5, 0.5]], "relaxed_in": "r²SCAN", "starting_structure": "a measured one from the Crystallography Open Database", "slab": {"atoms": 15, "thickness_A": 12.5, "surface_cell": {"a": 4.18, "b": 4.18, "gamma": 90.0}}}, "ground_state": {"method": "r²SCAN", "program": "dft", "energy_above_hull_meV_per_atom": 0, "magnetic_order": "ferromagnetic", "kind_of_order_is_decided_in_this_method": false}, "notes_on_the_results": {"notes": ["The remaining notes are on the crystal's structure and ground state.", "The magnetic order is undecided, since the lowest states are too close to rank with confidence. DFT often gives a metal weak moments that the real one lacks, so this one's may not be real."]}, "run_times": {"this_property": ["The learned potential PET-OMat, first guess at the structure, which DFT may not use (5 atoms): 6 s on 4 vCPUs (Intel Xeon).", "The learned potential PET-OMat, screening and relaxations of candidate slabs, 3 runs (at most 96 atoms): from 30 s (1 face) to 1.9 min (7 faces) on 16 vCPUs, summing to 3.0 min.", "r²SCAN relaxation in a fixed cell, 6 runs (spin-polarised, cell with vacuum, 5 steps): from 24 s (15 atoms, 81 k-points) to 2.0 min (50 atoms, 28 k-points) on 16 vCPUs (AMD EPYC), summing to 7.8 min.", "r²SCAN single point, 5 runs (cell with vacuum): from 22 s (15 atoms, 169 k-points, spin-polarised) to 2.5 min (50 atoms, 60 k-points, spin-polarised) on 16 vCPUs (AMD EPYC), summing to 5.5 min.", "r²SCAN single point, 6 runs: from 17 s (5 atoms, 2,704 k-points, spin-polarised) to 5.2 min (10 atoms, 1,620 k-points, spin-polarised) on 4 vCPUs, summing to 9.8 min.", "Together these used 5.0 vCPU-hours.", "These runs were for 5 cuts of its faces together."]}}